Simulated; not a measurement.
{"property": "binding energies and charge levels of a defect pair", "host": "rock-salt MgO", "formula": "MgO", "space_group": "Fm-3m", "defect": "Na on a site of Mg next to a vacancy of Mg", "symbol": "Na_Mg–v_Mg", "method": "The defects' values and the gaps are calculated by DFT, and not measured. The main ones are the hybrid HSE06's, with PBE0's and r²SCAN's beside them where those were obtained. The program is the DFT code (and for some runs version 0.2.0), a plane-wave PAW code, at 420 eV, with one mean-value k-point in each supercell. In every functional the cell is held at r²SCAN's lattice, and the host's sites and the distances between them are r²SCAN's. At each charge r²SCAN relaxed many starts in the small cell (sites, bonds made or broken, spins and random moves), and the best of those in the main cell. HSE06 then relaxed the best few at the charges that might be stable, with further starts where a carrier might settle on one atom. PBE0, whose gap is wider, relaxed HSE06's lowest states again. Charged cells have Kumagai and Oba's correction (Phys. Rev. B 89, 195205), by our own code, with the static permittivity. Band edges are the perfect crystal's in the same functional, a hybrid's from a coarse mesh plus r²SCAN's change to a fine one, and they aren't shifted to the measured gap. As a check of the size, r²SCAN's lowest structures were relaxed again in the large cell. There is no spin–orbit coupling, dispersion term or vibrational energy. Each run's spin is collinear and fixed. Open shells with no net spin were tried only on dangling bonds in a covalent crystal, or where some moments had turned over by themselves. Holes on separate anions were mostly tried only with parallel spins, so their net spin is undecided.", "known_error": "Against 60 measured levels of pairs, most of them in Si and none a deep one in an oxide, this method's HSE06 missed by 0.09 eV on average and by at most 0.42, so close levels or spins may be in the wrong order, and 14 of the 60 came out metastable or at or beyond a band's edge. Against 18 measured binding energies HSE06 missed by 0.21 eV on average and by at most 0.74, nearly always binding too strongly. Other functionals' values weren't checked against measurements. Levels in wide-gap oxides and nitrides are probably less sure, since they move with the share of exact exchange. The large cell moved about 95% of r²SCAN's levels and bindings by 0.09 eV or less, though it tends to move a layered host's further. Searching 61 defects again, with three times the random moves, found a lower state in HSE06 for 5 of them, by 0.2 to 0.5 eV, and at 7 of 183 stable charges.", "definitions": "The two parts are nearest neighbours of their kinds of site, and an interstitial lies beside its partner or on an atom beside it. A binding energy is the separate parts' energy less the pair's, so it's positive where they attract. At a fixed charge the parts share it in the cheapest way that their counted states allow, which may leave a hole (h⁺) or an electron (e⁻) to the crystal. At a given Fermi level each has its own stable charge, and electrons come and go at that level. A neutral defect is the lowest of its neutral state and its charged ones with their carriers given to the crystal, at the band's edge or self-trapped. Each charge has the lowest sites, shape and spin that were found for it, so a level may join states on unlike sites. Levels are thermodynamic. Stable charges, structures and unlabelled values are HSE06's. A level at or just beyond an edge is of a localised state, and may lie inside the real gap, above all where HSE06's is too narrow. Another functional's values are for the same charges, from its own valence band, and may lie outside its own gap. They're left out where no such state was obtained in it, or its lowest isn't counted. A state isn't counted if a carrier has over 30% of its weight spread on the far half of the atoms, so shallow, hydrogen-like levels are missing, and such a donor or acceptor shows as charged across the gap. Nor is one in which the host breaks down at an extreme charge, by joining its anions with more holes than the parts bring or by further atoms leaving their sites, though most that have a milder charge's shape do count, as do most pairs with v_O at +2. Such states weren't searched in full. A state's energy is its cell's less the perfect cell's, with its electrons exchanged at the valence band's top and no reservoir for its atoms. Its nearest atoms are in Å from its middle. An atom's moment is the spin in its share of the cell, which can be a neighbour's dangling bond's. A small v is a vacancy.", "notes_with_values_in_HSE06_unless_they_name_another_method": ["Some of these results are doubtful; see the notes after them."], "band_gap_eV": {"HSE06": 6.54, "PBE0": 7.28, "r2SCAN": 5.68}, "binding_energies": {"at_fixed_charge": [{"reaction": "Na_Mg(0) + v_Mg(+1) → Na_Mg–v_Mg(+1)", "binding_eV": {"HSE06": 0.77, "PBE0": 0.79}}, {"reaction": "Na_Mg(-1) + v_Mg(+1) → Na_Mg–v_Mg(0)", "binding_eV": {"HSE06": 0.74, "PBE0": 0.76, "r2SCAN": 0.41, "r2SCAN_in_the_large_cell": 0.39}}, {"reaction": "Na_Mg(-1) + v_Mg(0) → Na_Mg–v_Mg(-1)", "binding_eV": {"HSE06": 0.42, "PBE0": 0.43, "r2SCAN": 0.1, "r2SCAN_in_the_large_cell": 0.11}}, {"reaction": "Na_Mg(-1) + v_Mg(-1) → Na_Mg–v_Mg(-2)", "binding_eV": {"HSE06": -0.18, "PBE0": -0.18, "r2SCAN": -0.32, "r2SCAN_in_the_large_cell": -0.31}}, {"reaction": "Na_Mg(-1) + v_Mg(-2) → Na_Mg–v_Mg(-3)", "binding_eV": {"HSE06": -0.88, "PBE0": -0.88, "r2SCAN": -0.9, "r2SCAN_in_the_large_cell": -0.87}}], "by_fermi_level_in_HSE06": [{"fermi_level": "the valence band's top", "reaction": "Na_Mg(0) + v_Mg(+2) + e⁻ → Na_Mg–v_Mg(+1)", "binding_eV": {"HSE06": 0.74}}, {"fermi_level": "mid-gap", "reaction": "Na_Mg(-1) + v_Mg(-2) → Na_Mg–v_Mg(-3)", "binding_eV": {"HSE06": -0.88}}, {"fermi_level": "the conduction band's bottom", "reaction": "Na_Mg(-1) + v_Mg(-2) → Na_Mg–v_Mg(-3)", "binding_eV": {"HSE06": -0.88}}], "between_neutral_defects_in_HSE06": {"binding_eV": {"HSE06": 0.8}, "with_their_carriers_in_the_crystal": []}, "further_apart_in_r2SCAN": {"charge": -3, "about": "Some pairings beyond nearest neighbours, on the nearest pair's kinds of site, each relaxed once at its spin, with no search. A negative energy means that it's bound more strongly.", "pairings": [{"sites_apart_Å": 4.21, "energy_above_the_nearest_pair_eV": {"r2SCAN": 0.04}}]}}, "stable_charges_in_HSE06": [1, 0, -1, -2, -3], "charge_transition_levels": [{"transition": "(+1/0)", "above_valence_band_eV": {"HSE06": 0.31, "PBE0": 0.68, "r2SCAN": -0.08, "r2SCAN_in_the_large_cell": -0.07}, "below_conduction_band_in_HSE06_eV": 6.23}, {"transition": "(0/-1)", "above_valence_band_eV": {"HSE06": 0.66, "PBE0": 1.03, "r2SCAN": 0.22, "r2SCAN_in_the_large_cell": 0.21}, "below_conduction_band_in_HSE06_eV": 5.88}, {"transition": "(-1/-2)", "above_valence_band_eV": {"HSE06": 1.35, "PBE0": 1.73, "r2SCAN": 0.7, "r2SCAN_in_the_large_cell": 0.69}, "below_conduction_band_in_HSE06_eV": 5.19}, {"transition": "(-2/-3)", "above_valence_band_eV": {"HSE06": 1.76, "PBE0": 2.14, "r2SCAN": 1.24, "r2SCAN_in_the_large_cell": 1.2}, "below_conduction_band_in_HSE06_eV": 4.78}], "parts_alone": {"Na_Mg": {"stable_charges_in_HSE06": [0, -1], "charge_transition_levels": [{"transition": "(0/-1)", "above_valence_band_eV": {"HSE06": 0.28, "PBE0": 0.64}, "below_conduction_band_in_HSE06_eV": 6.26}]}, "v_Mg": {"stable_charges_in_HSE06": [2, 1, 0, -1, -2], "charge_transition_levels": [{"transition": "(+2/+1)", "above_valence_band_eV": {"HSE06": 0.03, "PBE0": 0.4, "r2SCAN": -0.37, "r2SCAN_in_the_large_cell": -0.3}, "below_conduction_band_in_HSE06_eV": 6.51}, {"transition": "(+1/0)", "above_valence_band_eV": {"HSE06": 0.34, "PBE0": 0.7, "r2SCAN": -0.09, "r2SCAN_in_the_large_cell": -0.07}, "below_conduction_band_in_HSE06_eV": 6.2}, {"transition": "(0/-1)", "above_valence_band_eV": {"HSE06": 0.75, "PBE0": 1.13, "r2SCAN": 0.28, "r2SCAN_in_the_large_cell": 0.27}, "below_conduction_band_in_HSE06_eV": 5.79}, {"transition": "(-1/-2)", "above_valence_band_eV": {"HSE06": 1.06, "PBE0": 1.43, "r2SCAN": 0.66, "r2SCAN_in_the_large_cell": 0.65}, "below_conduction_band_in_HSE06_eV": 5.48}]}}, "states": [{"method": "HSE06", "charge": 2, "stable_for_fermi_levels_eV": null, "net_spin_μB": 5, "structure": "One Na lies on a 6-fold site of Mg, with 6 O at 2.20 to 2.24 Å. A 6-fold site of Mg is empty, 2.97 Å from the Na. Its largest moments, in μB, are 0.80 on O, 0.80 on O, 0.70 on O, 0.70 on O, 0.70 on O and 0.70 on O.", "energy_eV": {"HSE06": 2376.026}, "of_which_Kumagai_Oba_correction_eV": 0.324}, {"method": "HSE06", "charge": 1, "stable_for_fermi_levels_eV": [0.0, 0.31], "net_spin_μB": 4, "structure": "One Na lies on a 6-fold site of Mg, with 6 O at 2.21 to 2.25 Å. A 6-fold site of Mg is empty, 2.96 Å from the Na. Its largest moments, in μB, are 0.81 on O, 0.81 on O, 0.77 on O, 0.76 on O, 0.18 on O and 0.17 on O.", "energy_eV": {"HSE06": 2375.956}, "of_which_Kumagai_Oba_correction_eV": 0.009, "nearest_atoms": ["Na 0.00 -1.05 1.05", "O 0.00 1.06 -3.16", "O 0.00 3.17 -1.06", "O 0.00 1.20 1.08", "O 0.00 -1.09 -1.20", "O -2.17 1.05 -1.05", "O 2.17 1.05 -1.05", "O -2.21 -1.04 1.04", "O 2.21 -1.04 1.04", "O 0.00 -3.27 1.05", "O 0.00 -1.04 3.27"], "next_state_found": {"method": "HSE06", "higher_by_eV": {"HSE06": 0.09}, "net_spin_μB": 4, "structure": "One Na lies on a 6-fold site of Mg, with 6 O at 2.20 to 2.25 Å. A 6-fold site of Mg is empty, 2.95 Å from the Na. Its largest moments, in μB, are 0.79 on O, 0.73 on O, 0.72 on O, 0.72 on O and 0.49 on O."}}, {"method": "HSE06", "charge": 0, "stable_for_fermi_levels_eV": [0.31, 0.66], "net_spin_μB": 3, "structure": "One Na lies on a 6-fold site of Mg, with 6 O at 2.21 to 2.25 Å. A 6-fold site of Mg is empty, 2.96 Å from the Na. Its largest moments, in μB, are 0.81 on O, 0.80 on O, 0.77 on O, 0.11 on O and 0.11 on O.", "energy_eV": {"HSE06": 2376.264}, "of_which_Kumagai_Oba_correction_eV": 0, "nearest_atoms": ["Na 0.00 -1.05 1.04", "O 0.00 3.17 -1.05", "O 0.00 1.20 1.10", "O 0.00 -1.12 -1.20", "O -2.20 1.05 -1.02", "O 2.20 1.04 -1.02", "O -2.21 -1.04 1.05", "O 2.21 -1.04 1.05", "O 0.00 -3.27 1.05", "O -0.01 -1.05 3.27", "O 0.00 1.06 -3.29", "Mg -2.04 1.04 -3.10", "Mg 2.04 1.05 -3.10"], "next_state_found": {"method": "HSE06", "higher_by_eV": {"HSE06": 0.1}, "net_spin_μB": 3, "structure": "One Na lies on a 6-fold site of Mg, with 6 O at 2.20 to 2.24 Å. A 6-fold site of Mg is empty, 2.95 Å from the Na. Its largest moments, in μB, are 0.81 on O, 0.78 on O, 0.65 on O and 0.28 on O."}}, {"method": "HSE06", "charge": -1, "stable_for_fermi_levels_eV": [0.66, 1.35], "net_spin_μB": 2, "structure": "One Na lies on a 6-fold site of Mg, with 6 O at 2.21 to 2.25 Å. A 6-fold site of Mg is empty, 2.95 Å from the Na. Its largest moments, in μB, are 0.80 on O and 0.80 on O.", "energy_eV": {"HSE06": 2376.923}, "of_which_Kumagai_Oba_correction_eV": 0.311, "nearest_atoms": ["Na 0.00 1.04 -1.04", "O 0.00 -1.20 -1.12", "O 0.00 1.12 1.20", "O -2.21 1.05 -1.05", "O 2.21 1.05 -1.05", "O 2.21 -1.03 1.02", "O -2.21 -1.02 1.02", "O 0.00 1.05 -3.27", "O 0.00 3.27 -1.05", "O 0.00 -1.04 3.29", "O 0.00 -3.29 1.04", "Mg 2.03 -1.04 3.08", "Mg 0.00 -3.08 3.08", "Mg -2.04 -1.04 3.09", "Mg -2.04 -3.09 1.04", "Mg 2.04 -3.09 1.04"], "next_state_found": {"method": "HSE06", "higher_by_eV": {"HSE06": 0.26}, "net_spin_μB": 2, "structure": "One Na lies on a 6-fold site of Mg, with 6 O at 2.20 to 2.26 Å. A 6-fold site of Mg is empty, 2.92 Å from the Na. Its largest moments, in μB, are 0.81 on O, 0.70 on O and 0.16 on O."}}, {"method": "HSE06", "charge": -2, "stable_for_fermi_levels_eV": [1.35, 1.76], "net_spin_μB": 1, "structure": "One Na lies on a 6-fold site of Mg, with 6 O at 2.18 to 2.26 Å. A 6-fold site of Mg is empty, 2.93 Å from the Na. Its largest moments, in μB, are 0.79 on O.", "energy_eV": {"HSE06": 2378.277}, "of_which_Kumagai_Oba_correction_eV": 0.986, "nearest_atoms": ["Na 1.04 -1.03 0.00", "O 1.21 1.15 0.00", "O -1.21 -1.17 0.00", "O 1.04 -1.08 2.21", "O 1.05 -1.08 -2.21", "O -1.05 1.01 2.23", "O -1.04 1.01 -2.23", "O 3.28 -1.08 0.00", "O -1.05 3.28 0.00", "O 1.05 -3.29 0.00", "O -3.30 1.03 0.00", "Mg 1.00 1.01 -2.00", "Mg 1.00 1.01 2.00", "Mg -1.04 3.07 2.03", "Mg -1.04 3.07 -2.03", "Mg -3.08 3.07 0.00", "Mg -3.08 1.03 2.04", "Mg -3.08 1.03 -2.04", "Mg 1.00 3.10 0.00"], "next_state_found": {"method": "HSE06", "higher_by_eV": {"HSE06": 0.11}, "net_spin_μB": 1, "structure": "One Na lies on a 6-fold site of Mg, with 6 O at 2.21 to 2.24 Å. A 6-fold site of Mg is empty, 2.95 Å from the Na. Its largest moments, in μB, are 0.44 on O and 0.41 on O."}}, {"method": "HSE06", "charge": -3, "stable_for_fermi_levels_eV": [1.76, 6.54], "net_spin_μB": 0, "structure": "One Na lies on a 6-fold site of Mg, with 6 O at 2.19 to 2.28 Å. A 6-fold site of Mg is empty, 2.90 Å from the Na.", "energy_eV": {"HSE06": 2380.035}, "of_which_Kumagai_Oba_correction_eV": 2.028, "nearest_atoms": ["Na 1.02 -1.02 0.00", "O -1.16 -1.25 0.00", "O 1.25 1.16 0.00", "O 1.08 -1.08 2.21", "O 1.08 -1.08 -2.21", "O -1.02 1.03 2.24", "O -1.02 1.03 -2.24", "O -3.28 1.03 0.00", "O -1.03 3.28 0.00", "O 1.09 -3.30 0.00", "O 3.30 -1.09 0.00", "Mg 1.01 1.01 1.99", "Mg -1.00 -1.01 -1.99", "Mg -1.01 -1.01 1.99", "Mg 1.01 1.01 -1.99", "Mg -1.01 3.06 -2.03", "Mg -3.06 1.02 2.03", "Mg -3.06 1.02 -2.03", "Mg -1.02 3.06 2.03", "Mg -3.06 3.06 0.00", "Mg 1.02 3.10 0.00", "Mg -3.10 -1.02 0.00"]}], "search": {"charges_tried": [-5, -4, -3, -2, -1, 0, 1, 2], "r2SCAN_relaxations_in_the_small_cell": 367, "r2SCAN_relaxations_in_the_main_cell": 26, "HSE06_relaxations": 34}, "host_crystal": {"lattice": "relaxed in r²SCAN", "primitive_cell_Å": ["2.1022 -2.1022 0.0000", "-2.1022 0.0000 -2.1022", "2.1022 2.1022 0.0000"], "atoms_Å": ["Mg 0.0000 0.0000 0.0000", "O 2.1022 0.0000 0.0000"], "static_permittivity_in_r2SCAN_xx_yy_zz": [9.8, 9.8, 9.8], "supercells": {"small": {"atoms": 78, "nearest_image_Å": 9.9}, "main": {"atoms": 160, "nearest_image_Å": 12.6, "matrix": [[1, 4, 5], [-1, -2, 3], [3, -2, -1]], "k_point": [0.23, -0.23, -0.25]}, "large": {"atoms": 350, "nearest_image_Å": 16}}}, "notes_on_the_results": {"notes_with_values_in_HSE06_unless_they_name_another_method": ["v_Mg(+2) has another spin within 0.1 eV, so its spin is undecided."]}, "run_times": ["search of many r²SCAN relaxations, four at a time, in the small cell, 12 runs (77 to 78 atoms): 258 to 1,682 s each on 16 vCPUs (AMD EPYC).", "r²SCAN relaxation, in the main cell, 28 runs: 43 to 292 s each on 8 vCPUs (AMD EPYC, Intel Xeon).", "HSE06 band edges, in the primitive cell (2 atoms): 10 s on 32 vCPUs (AMD EPYC).", "r²SCAN band edges, in the primitive cell, 2 runs (2 atoms): 6 to 21 s each on 32 vCPUs (AMD EPYC).", "HSE06 relaxation, in the main cell, 35 runs: 5 to 26 s each on one H100.", "r²SCAN relaxation, in the large cell, 7 runs: 5 to 11 s each on one H100.", "PBE0 relaxation, in the main cell, 7 runs: 5 to 11 s each on one H100.", "PBE0 band edges, in the primitive cell (2 atoms): 7 s on 32 vCPUs (AMD EPYC)."]}